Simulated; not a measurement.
{"formula": "Co2Pt", "space_group": "C2/m", "property": "magnetocrystalline anisotropy and orbital moments", "method": {"name": "r²SCAN with spin–orbit coupling, in the projected form, by second variation, summed by tetrahedra, without the spins' canting", "program": "dft", "known_error": "On 20 ferromagnetic metals in our tests, given their measured structures and orders, it had the measured easy direction for 16 and the anisotropy constant within a factor of two for 10, but another order can reverse its sign. r²SCAN has no unique form for spins that can tilt. On 60 random magnets with small cells, in the DFT code but with smearing, older PAW data and coarser k-meshes, the spin–orbit part in its multicollinear form, which we trust less, differed from the projected form's by a median of 21%, and had the other sign for 6."}, "notes": ["The anisotropy field is 2K/M, the magnetic hardness is √(K/μ₀M²), and the bound on the energy product is for a coercivity as large as that field.", "With so heavy an element, second variation can be a third off a self-consistent result.", "The anisotropy is for 0 K, and includes the dipolar energy. We haven't tested the orbital moments against measurements.", "An element's sites are numbered as they come in the structure.", "The remaining notes are on the crystal's structure and ground state.", "r²SCAN puts the magnetic metals Cr, Fe and Co too low in energy beside many of their compounds, so one that has been made can seem unstable, most of all where that element is among its competing phases.", "r²SCAN can give a metal moments that are too large, or that the real one lacks, and can choose the wrong order."], "structure": {"cell": {"a": 9.194, "b": 2.741, "c": 6.276, "beta": 108.66}, "sites": [["Co", "4i", 0.0319, 0, 0.2479], ["Co", "4i", 0.3533, 0, 0.971], ["Pt", "4i", 0.3318, 0, 0.3777]], "relaxed_in": "r²SCAN", "starting_structure": "a calculated one from the Alexandria database"}, "values": {"anisotropy_constant_MJ_per_m3": 3.16, "anisotropy_energy_meV_per_magnetic_atom": 0.37, "easy_axis": "[0.96 0 1]", "hard_axis": "[−0.35 0 1]", "direction_is_clear_of_the_k_point_error": true, "anisotropy_field_T": 5.8, "magnetic_hardness_parameter": 1.47, "bound_on_the_energy_product_kJ_per_m3": 367, "spin_magnetisation_T": 1.36, "orbital_moments_μB": {"spins along [0.96 0 1]": {"Co1": 0.066, "Co2": 0.069, "Pt": 0.089}, "spins along b": {"Co1": 0.052, "Co2": 0.051, "Pt": 0.103}}}, "ground_state": {"method": "r²SCAN", "program": "dft", "energy_above_hull_meV_per_atom": 40, "magnetic_order": "ferromagnetic"}, "notes_on_the_results": {"notes": ["Spin–orbit coupling is added to the collinear state by second variation. In r²SCAN the spin moments within atomic spheres are Co1 2.15, Co2 2.08, Pt 0.36 μB. The magnetic atoms are taken to be those of Co1 and Co2.", "The easiest direction is [0.96 0 1]. Spins along b cost 0.369 meV per magnetic atom more, and along [−0.35 0 1], the hardest, 0.451. The barrier between the first two is K = 3.16 MJ/m³, to within about 0.10 from the k-points and how they are summed.", "In meV per magnetic atom, the energy along b less that along [0.96 0 1] is made of +0.371 from spin–orbit coupling in second variation with smearing, +0.012 from removing the smearing and −0.014 from the dipolar fields between the atoms (without a sample's shape). Half the change in each element's spin–orbit energy is Co +0.082, Pt +0.308. That splits what two elements cause together equally between them, and would add up to the first part if second order were exact.", "Orbital moments are means over a site's atoms, projected on orthogonalised (Löwdin) atomic orbitals, in second variation, and positive where parallel to the atom's spin.", "The dipolar part is summed over the spin density of the run without spin–orbit coupling. It leaves out each atom's field on itself, taking an atom to be all the points that lie nearest to it. With touching spheres as the atoms, it would be −0.013 meV per magnetic atom, in place of −0.014.", "In its projected form, r²SCAN sees the spin density only along the direction that is being tested, so a tilt of the spins away from that direction has no exchange field. Symmetry lets the spins cant when they lie along some of these directions. The projected form leaves out the energy of that canting, which can exceed the whole anisotropy, and reverse its sign.", "The finest k-mesh has 15,876 points. The directions' energies are summed on it by tetrahedra, which have no smearing but converge more slowly with the k-mesh. The density, the spin and orbital moments and the elements' shares have a Gaussian smearing of 0.1 eV. The PAW data and the cutoff, of 627 eV, are the defaults of the DFT code."]}, "run_times": {"this_property": ["r²SCAN single point (6 atoms, 588 k-points, spin-polarised): 52 s on 4 vCPUs (Intel Xeon).", "NumPy and SciPy, dipolar sum over the spin density: 3 s on 4 vCPUs (Intel Xeon).", "r²SCAN single point with force-theorem magnetic anisotropy, continued from the converged state, 2 runs (6 atoms, 588 k-points, spin-polarised): 7.2 min (4,704-point k-mesh for the non-self-consistent bands) and 24 min (15,876-point k-mesh for the non-self-consistent bands) on 4 vCPUs (Intel Xeon).", "Together these used 2.1 vCPU-hours."]}}